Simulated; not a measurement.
{"step": "cyclo[C(CHC)CHCHCHCH]* → CHCHC(CHC)CHCH*", "face": "Co(0001)", "about": "Part of a network of reactions for the thermal atomic layer deposition of Co on itself. The slab was cut from the crystal at rev-vdW-DF2's lattice (a = 2.478, c = 4.003 Å), and is 6.0 Å thick, with its lowest 50% of atoms held. It's a magnet in rev-vdW-DF2, with up to 1.7 μB on an atom, and the learned potentials that proposed its structures take no spin. In rev-vdW-DF2's tests of this slab with Cl, CO and an adatom, a finer k-mesh than the energies' moved an energy of adsorption by up to 0.02 eV (1.2%), a wider cell (where the site was the same) by 0.01 eV (0.7%), and more held layers by 0.02 eV (0.9%), where the percentages are of those energies' mean size. r²SCAN+rVV10 makes the clean slab a stronger magnet than rev-vdW-DF2 does (1.80 μB an atom against 1.67), and can stand apart on it: counted from CH₄ and H₂, it puts a C atom 0.67 eV higher, against at most 0.13 on the pure metals without spin.", "method": "Plane-wave PAW DFT in our DFT code. rev-vdW-DF2 made the structures and vibrations, from starts that learned potentials proposed, and r²SCAN+rVV10, optB88-vdW and RPBE are single points on those structures. optB88-vdW is close kin to rev-vdW-DF2, so their agreement shows little, and RPBE has no dispersion, so it binds large fragments too weakly. A star marks what is adsorbed. Each fragment is alone in its cell on a clean face, where a film that grows is crowded and rough. Energies are electronic, with no zero-point energy unless they say so. The slab is Co64, with its lowest 32 atoms held, in a cell of 0.85 nm² by 22.5 Å, with a dipole correction. Its k-mesh is 2×2 shifted for structures and 3×3 shifted for energies, which are extrapolated from a Gaussian smearing of 0.2 eV. Each energy had a search for lower electronic states. rev-vdW-DF2's also tested for a magnet, and the other methods have spin only where it found one. Wavenumbers are with the slab held still, so by the reduced mass the stretch of a bond to one of its atoms is too low, by up to about half where that atom is much the lighter. Reactants and products are each at their lowest found, and apart, from runs that aren't among those timed here. Atoms count as bonded within 1.22 times the sum of their covalent radii plus 0.1 Å, and hollows of different stacking aren't told apart.", "search": "The learned potential PET-MAD began 18 scans and 40 guesses with the bonds half made, and refined the lowest, which it also tried at 24 other places. Another learned potential climbed from 32 copies of the lowest tops. DFT tried 2 of the lowest paths, and a lower one may exist. Moves between sites and conformers are taken to be faster than the step. One calculator jumped between all these structures, which is the likely cause of any warning on its trajectory's energy.", "known_errors": ["Against 15 barriers of small molecules on Ru, Rh, Ir and NiAl, derived from measurements (three are those of functionals that match molecular beams, one of them RPBE), the mean absolute error was 0.41 eV (46% of the mean size) in rev-vdW-DF2, 0.50 (55%) in r²SCAN+rVV10, 0.35 (39%) in optB88-vdW and 0.16 (18%) in RPBE. On average rev-vdW-DF2 put the 7 from the gas 0.56 eV (77%) too low, the 5 splittings on the surface 0.29 eV (31%) too low and the 3 recombinations 0.28 eV (22%) too high. In rev-vdW-DF2, 29 differences between them of over 0.2 eV (0.87 on average) were 58% off, and 86% had the right sign. So rev-vdW-DF2 missed our pass mark (0.2 eV and 25%, with differences under 50% off and 85% right in sign). RPBE met it. Trends between faces are barely tested. No measured case had a halogen, a precursor or a large ligand, or was on Mo or a silicide.", "A random 162 steps were searched again on PET-MAD alone, about three times as hard and from another seed. In rev-vdW-DF2 its top was over 0.1 eV lower (about 14% of a typical barrier) in 24, and that much higher in 11. Only 10 of the lower ones were converged saddles that lead to the products, and those were at most 0.5 eV lower.", "As a test of the program alone, VASP made r²SCAN+rVV10 single points on the same structures for 1099 steps of smaller fragments without spin. Its barriers differed from our DFT code's by a mean 0.004 eV (0.6% of their mean size), and by at most 0.03."], "outcome": "The top is a saddle that was converged on DFT's forces, with a negative curvature along its mode. DFT relaxations from its two sides gave the structures before and after it. Those could stop at 0.05 eV/Å, so either may be a shelf and no true minimum.", "top_above_the_reactants_eV": {"rev-vdW-DF2": 0.84, "r²SCAN+rVV10": 0.9, "optB88-vdW": 0.94, "RPBE": 1.0, "range": "0.16 eV, 17% of their mean size (0.10 eV without RPBE)"}, "reaction_energy_eV": {"rev-vdW-DF2": 0.28, "r²SCAN+rVV10": 0.35, "optB88-vdW": 0.39, "RPBE": 0.52, "range": "0.24 eV, 62% of their mean size (0.11 eV without RPBE)", "signs": "agree"}, "rates": {"about": "By transition-state theory, at kT/h over the highest in free energy of the top and the two sides, with no tunnelling, diffusion or count of equivalent paths. Where two fragments meet, a constant is per site, and is to be multiplied by both coverages. The adsorbate's atoms vibrate harmonically on a rigid slab, with imaginary modes and those under 50 cm⁻¹ raised to that, which understates the entropy of what is loosely bound.", "°C": [200, 300, 400], "forward": {"rev-vdW-DF2_zero_point_change_to_the_top_eV": -0.09, "rev-vdW-DF2_prefactor_over_the_top_at_300_°C_per_s": "2.7e+12", "log10_rate_constant_per_s": {"rev-vdW-DF2": [4.4, 5.8, 6.9], "r²SCAN+rVV10": [3.8, 5.4, 6.5], "optB88-vdW": [3.4, 5.0, 6.2], "RPBE": [2.7, 4.4, 5.7], "range": [1.7, 1.4, 1.2], "range_without_RPBE": [1.0, 0.8, 0.7]}}, "backward": {"rev-vdW-DF2_zero_point_change_to_the_top_eV": -0.01, "rev-vdW-DF2_prefactor_over_the_top_at_300_°C_per_s": "1.2e+13", "log10_rate_constant_per_s": {"rev-vdW-DF2": [7.2, 8.2, 9.0], "r²SCAN+rVV10": [7.3, 8.4, 9.1], "optB88-vdW": [7.3, 8.3, 9.1], "RPBE": [8.0, 8.9, 9.6], "range": [0.8, 0.7, 0.6], "range_without_RPBE": [0.1, 0.2, 0.1]}}}, "in_rev-vdW-DF2": {"apart": {"cyclo[C(CHC)CHCHCHCH]*": "C to 3 Co; C to 1 Co (×5)", "CHCHC(CHC)CHCH*": "C to 3 Co (×3); C to 1 Co (×4)"}, "along_the_path": {"before": {"eV_against_the_top_on_the_structures_mesh": -0.85, "parting_C7–C9_Å": 1.45, "bonded": "C to 3 Co; C to 1 Co (×5)"}, "top": {"eV_against_the_top_on_the_structures_mesh": 0.0, "parting_C7–C9_Å": 2.01, "bonded": "C to 3 Co (×2); C to 1 Co (×3); C to 2 Co"}, "after": {"eV_against_the_top_on_the_structures_mesh": -0.47, "parting_C7–C9_Å": 2.63, "bonded": "C to 3 Co (×3); C to 1 Co (×3)"}}, "at_the_top": {"bonds_to_the_slab_Å": {"C1–Co(s)": [1.86, 1.88, 1.94], "C2–Co(s)": [2.06], "C5–Co(s)": [2.0], "C7–Co(s)": [1.97, 2.1], "C9–Co(s)": [1.95, 2.17, 2.24], "C11–Co(s)": [1.98]}, "own_bonds_Å": {"C1–C2": 1.42, "C2–C4": 1.45, "C4–C5": 1.46, "C5–C7": 1.45, "C4–C11": 1.45, "C9–C11": 1.44}, "bader_charge_e": -1.29, "bader_charges_e": {"C1": -0.52, "C2": -0.1, "C4": -0.07, "C5": -0.11, "C7": -0.33, "C9": -0.34, "C11": -0.11}, "work_function_eV": {"clean": 5.21, "with_it": 4.22}, "d_band_centre_of_the_bonded_atoms_when_clean_eV": -1.39, "moment_of_the_cell_μB": {"clean": 106.89, "with_it": 103.03}, "largest_move_of_a_slab_atom_Å": 0.12, "wavenumbers_cm-1": "401i 141 170 217 312 377 424 430 462 486 493 536 574 582 655 681 718 767 788 807 851 976 1032 1117 1125 1131 1162 1215 1271 1315 1362 2867 2901 3026 3044 3050", "structure_Å": "C1 0.00 0.00 1.23; C2 1.04 -0.53 2.05; H3 0.90 -1.42 2.67; C4 2.34 0.10 1.97; C5 3.63 -0.59 2.04; H6 3.74 -1.49 2.66; C7 4.77 0.19 1.63; H8 5.72 0.02 2.19; C9 3.86 1.99 1.59; H10 4.25 2.88 2.13; C11 2.54 1.54 1.96; H12 1.86 2.18 2.52; Co(s) -1.25 -0.75 0.08; Co(s) 1.30 -0.76 0.02; Co(s) 0.01 1.45 0.05; Co(s) 3.80 -0.81 0.06; Co(s) 5.00 1.42 0.11; Co(s) 2.48 1.50 -0.01; Co(s) 3.76 3.59 0.02"}}, "doubts": ["Some of these results are doubtful; see the notes after them."], "notes_on_the_results": {"doubts": ["cyclo[C(CHC)CHCHCHCH]* changes the cell's moment by -3.5 μB in rev-vdW-DF2, but by -1.3 in r²SCAN+rVV10, so their magnetic states may differ.", "CHCHC(CHC)CHCH* changes the cell's moment by -4.5 μB in rev-vdW-DF2, but by -1.7 in r²SCAN+rVV10, so their magnetic states may differ.", "The top changes the cell's moment by -3.9 μB in rev-vdW-DF2, but by -1.6 in r²SCAN+rVV10, so their magnetic states may differ."]}, "run_times": ["a search for a fragment's poses with the learned potential PET-MAD (76 atoms): 690 s on 16 vCPUs (Intel Xeon).", "a search for a step's saddles with the learned potential PET-MAD (76 atoms): 577 s on 16 vCPUs (Intel Xeon).", "rev-vdW-DF2 search for a saddle and its ends in our DFT code, with the learned potential PET-MAD choosing the steps, 2 runs (76 atoms): 520 to 1,632 s each on 16 vCPUs (AMD EPYC, Intel Xeon).", "rev-vdW-DF2 relaxation of a slab in our DFT code (64 atoms): 82 s on 16 vCPUs (Intel Xeon).", "rev-vdW-DF2 single point on a slab in our DFT code, with a search for lower electronic states, 3 runs (64 to 76 atoms): 138 to 603 s each on 16 vCPUs (Intel Xeon).", "r²SCAN+rVV10 single point on a slab in our DFT code, with a search for lower electronic states, 2 runs (64 to 76 atoms): 241 to 1,406 s each on 16 vCPUs (AMD EPYC, Intel Xeon).", "optB88-vdW single point on a slab in our DFT code, with a search for lower electronic states, 2 runs (64 to 76 atoms): 168 to 277 s each on 16 vCPUs (AMD EPYC, Intel Xeon).", "RPBE single point on a slab in our DFT code, with a search for lower electronic states, 2 runs (64 to 76 atoms): 124 to 140 s each on 16 vCPUs (AMD EPYC).", "searches for saddles and their ends with a learned potential, and not DFT (76 atoms): 15 s on one shared H100.", "rev-vdW-DF2 force constants of an adsorbate by finite differences in our DFT code, 2 runs (76 atoms): 937 to 1,177 s each on 16 vCPUs (AMD EPYC, Intel Xeon)."]}